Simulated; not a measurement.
{"formula": "NaCl3", "space_group": "Pm-3n", "property": "band gap", "method": {"name": "HSE06, without phonons or spin–orbit coupling", "program": "dft", "known_error": "In our tests HSE06 left no gap in two magnets that are measured to have one of about 1 eV or more."}, "notes": ["The calculation keeps the crystal's symmetry, so it could miss a gap that needs orbitals or charges to order, or atoms to pair.", "The remaining notes are on the crystal's structure and ground state.", "A real form can lie above another if it is made at high pressure or temperature. DFT can also misrank two forms, as r²SCAN puts rutile above anatase, and hcp Co above bcc.", "Without a U, r²SCAN can turn an insulating oxide or halide with moments into a metal.", "r²SCAN can give a metal moments that are too large, or that the real one lacks, and can choose the wrong order."], "caution": "The crystal's structure or ground state is in some doubt; see the notes after the results.", "structure": {"cell": {"a": 5.461}, "sites": [["Na", "2a", 0, 0, 0], ["Cl", "6c", 0.25, 0, 0.5]], "relaxed_in": "r²SCAN", "starting_structure": "a calculated one from the Materials Project"}, "values": {"band_gap_eV": 0.0}, "ground_state": {"method": "r²SCAN", "program": "dft", "energy_above_hull_meV_per_atom": 325, "band_gap_eV": 0.0, "magnetic_order": "ferromagnetic", "kind_of_order_is_decided_in_this_method": false}, "notes_on_the_results": {"notes": ["Neither spin has a gap at the Fermi level in HSE06.", "The remaining notes are on the crystal's structure and ground state.", "Another structure of this formula, one from OQMD in space group R-3m, lies 265 meV per atom below the crystal.", "The magnetic order is undecided, since the lowest states are too close to rank with confidence."]}, "run_times": {"this_property": ["HSE06 single point with band energies (8 atoms, 5×5×5 k-mesh, bands at 9 k-points, spin-polarised): 26 s on 16 vCPUs (AMD EPYC)."]}}